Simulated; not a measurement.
{"formula": "RaLaF5", "space_group": "C2/c", "property": "electric field gradients and quadrupole couplings", "method": {"name": "r²SCAN", "program": "dft", "known_error": "In our tests on 74 crystals, 83 quadrupole couplings of various elements lay typically 10% from the measured ones, and within 25% four times in five, though small ones can be far off."}, "notes": ["The gradients are for atoms at rest. Vzz is the tensor's principal value of largest size. A coupling is the size of eQVzz/h, for the isotope's tabulated quadrupole moment Q (Stone, IAEA, INDC(NDS)-0833, 2021). A site's number counts its element's sites in the structure's order.", "We haven't compared a gradient at Ra with measurement, so the known error doesn't cover it.", "The values leave out spin–orbit coupling.", "The remaining notes are on the crystal's structure and ground state.", "Nearly all the compounds of Ra from which the hull is built are copies of like elements' compounds, so a missing competing phase is likelier than usual.", "The gap of a halide in r²SCAN is typically 25 to 35% too narrow, by our tests.", "With spin–orbit coupling a gap in r²SCAN is usually too narrow, so it needn't be nearer the real one than the gap without."], "caution": "Some of these results are doubtful; see the notes after them.", "values": {"sites": {"Ra": {"Vzz_1e21_V_per_m2": 12.1, "asymmetry": 0.78}, "La": {"Vzz_1e21_V_per_m2": 9.94, "asymmetry": 0.37, "Vzz_axis": "at 53° to its shortest bond (to F)", "isotope": "139La", "quadrupole_coupling_size_MHz": 49.5, "highest_NQR_line_MHz": 10.5}, "F1": {"Vzz_1e21_V_per_m2": 2.08, "asymmetry": 0.82}, "F2": {"Vzz_1e21_V_per_m2": -1.17, "asymmetry": 0.55}, "F3": {"Vzz_1e21_V_per_m2": -1.88, "asymmetry": 0.5}}}, "structure": {"cell": {"a": 4.602, "b": 17.012, "c": 6.199, "beta": 92.52}, "sites": [["Ra", "4e", 0, 0.1755, 0.25], ["La", "4e", 0, 0.4252, 0.25], ["F", "4e", 0, 0.8773, 0.25], ["F", "8f", 0.0105, 0.3132, 0.0063], ["F", "8f", 0.2286, 0.4622, 0.5974]], "relaxed_in": "r²SCAN", "starting_structure": "a guess, made by putting other elements into another crystal's structure, with its cell estimated from like compounds, by learned potentials and a fit to DFT's volumes"}, "ground_state": {"method": "r²SCAN", "program": "dft", "energy_above_hull_meV_per_atom": 4, "magnetic_order": "none"}, "notes_on_the_results": {"notes": ["Where the asymmetry is near 1, Vzz's sign and axis say little."]}, "run_times": {"this_property": ["r²SCAN single point with electric field gradients (14 atoms, 162 k-points): 22 s on 4 vCPUs (AMD EPYC)."]}}